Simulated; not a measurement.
{"formula": "ZrTi2Pd4As4", "space_group": "Pm", "property": "band gap", "method": {"name": "HSE06, without phonons or spin–orbit coupling", "program": "dft", "known_error": "In our tests HSE06 closed several narrow gaps, of up to 0.3 eV, and an optical one of 0.75 eV. A zero can also be false where the real crystal has a lower symmetry."}, "values": {"band_gap_eV": 0.0}, "structure": {"cell": {"a": 6.413, "b": 3.866, "c": 7.617, "beta": 90.59}, "sites": [["Zr", "1a", 0, 0, 0], ["Ti", "1b", 0.0846, 0.5, 0.379], ["Ti", "1b", 0.5775, 0.5, 0.5043], ["Pd", "1a", 0.3942, 0, 0.2527], ["Pd", "1a", 0.9037, 0, 0.6282], ["Pd", "1b", 0.1795, 0.5, 0.7485], ["Pd", "1b", 0.6853, 0.5, 0.1236], ["As", "1a", 0.3139, 0, 0.5699], ["As", "1a", 0.7995, 0, 0.3194], ["As", "1b", 0.2854, 0.5, 0.0695], ["As", "1b", 0.7543, 0.5, 0.8029]], "relaxed_in": "r²SCAN", "starting_structure": "a calculated one from the Open Quantum Materials Database"}, "ground_state": {"method": "r²SCAN", "program": "dft", "energy_above_hull_meV_per_atom": 2, "band_gap_eV": 0.0, "magnetic_order": "none"}, "notes_on_the_results": {"notes": ["The valence and conduction bands overlap, by at least 0.31 eV."]}, "run_times": {"this_property": ["HSE06 single point with band energies (11 atoms, 105 k-points, bands at 17 k-points): 51 s on 16 vCPUs (AMD EPYC)."]}}